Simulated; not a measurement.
{"formula": "Ca3AuAl3Sn2", "space_group": "P-62m", "property": "optical response and colour of a metal", "method": {"name": "r²SCAN", "program": "dft", "known_error": "In our tests on 21 metals, its reflectance near 633 nm missed the measured one by 4 percentage points in the median, but by 19 to 28 in copper, TiN and AuAl₂, and in an earlier test by 38 in VN."}, "notes": ["The spectrum is that of independent particles, without local fields or spin–orbit coupling. The free electrons' damping isn't calculated, but taken as 0.1 eV. The transitions between bands are smeared by 0.1 eV, and their lifetimes, which would smooth peaks and dips, are left out.", "A reflectance is a flat surface's at normal incidence, and the colour is that of its mirror reflection in daylight. They and ε are means over polarisations. The film is free-standing and has that mean ε, and the sunlight is AM1.5G. The sphere is far smaller than the wavelength, and a value for a range is a mean over photon energy. The dip is the lowest clear local minimum from 390 to 750 nm, and its place is only rough.", "The lowest plasmon is taken as the first energy at which ε₁ rises through zero with an ε₂ under 2, or under 5 if that zero is sharp. The strongest peak of energy loss can lie far higher. Over 8 eV ε₁ often grazes zero, so the plasmon can be many eV wide, and another zero could have counted. Its energy hasn't been tested against measurement."], "structure": {"cell": {"a": 7.298, "c": 4.494}, "sites": [["Ca", "3f", 0.4145, 0, 0], ["Au", "1a", 0, 0, 0], ["Al", "3g", 0.7744, 0, 0.5], ["Sn", "2d", "1/3", "2/3", 0.5]], "relaxed_in": "r²SCAN", "starting_structure": "a calculated one from the Alexandria database"}, "values": {"unscreened_plasma_energy_of_free_electrons_eV": 2.31, "least_unscreened_plasma_energy_over_polarisations_eV": 2.23, "polarisation_of_plasmon_and_onset": "none, as they are those of the mean ε", "lowest_plasmon_eV": 13.36, "interband_onset_eV": null, "reflectance_percent": {"450 nm": 56, "550 nm": 59, "633 nm": 59, "650 nm": 57}, "permittivity_at_633_nm": {"ε1": 4.0, "ε2": 31}, "dip_in_reflectance": {"wavelength_nm": 670, "reflectance_percent": 56}, "interband_ε2": {"0.5 eV": 7.8, "0.75 eV": 10, "1 eV": 22, "1.25 eV": 49, "1.5 eV": 36, "2 eV": 31, "3 eV": 15, "5 eV": 4.9}, "colour_CIELAB": {"L*": 81, "a*": 0, "b*": 3, "C*": 3}, "sunlight_absorbed_by_an_opaque_piece_percent": 43, "daylight_through_a_10_nm_film_percent": 18, "width_of_hyperbolic_range_eV": 0.0, "absorption_of_a_small_sphere_in_water_um2_per_um3": {"400 to 700 nm": 14, "700 to 1350 nm": 3.1}, "mean_interband_ε2_from_800_to_2500_nm": 26}, "ground_state": {"method": "r²SCAN", "program": "dft", "energy_above_hull_meV_per_atom": 16, "magnetic_order": "none"}, "notes_on_the_results": {"notes": ["The free electrons' plasma energy is 2.31 eV (2.4 across c and 2.2 along c). The mean ε₁ first rises through zero at 0.38 eV, but with an ε₂ of 16 that is too damped to count as a plasmon. The lowest zero that is sharp, or has little loss, is the plasmon at 13.36 eV.", "Up to 8 eV, the mean ε₂ of the transitions between bands has a local peak of 48 at 1.3 eV. It is already over 1 at 0.3 eV, the lowest energy that is looked at, so no onset is given. A clear window, in which it stays under 1 just above the plasmon, is looked for only where the plasmon lies under 5 eV.", "The absorption of a small sphere of it in water has no strong, clear peak between 0.5 and 5 eV, but rises to 116 μm² per μm³ by 5 eV. The sphere's plasmon needs ε₁ near −3.5 and a small ε₂.", "From 3.06 eV to 4.09 eV, ε₁ is negative for one polarisation and positive for another, and that is the widest of several such stretches. But to count as hyperbolic it has to be larger in size than ε₂ in both, and no such range is 0.05 eV wide. Within that stretch it comes nearest at 3.32 eV, where ε is −9.0 + 14i across c and 4.8 + 9.3i along c."]}, "run_times": {"this_property": ["r²SCAN single point with independent-particle optics (9 atoms, 360 k-points, 118 bands, k·p interpolation between the k-points): 69 s on 4 vCPUs (Intel Xeon)."]}}